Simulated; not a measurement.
{"formula": "CsTl2BiI6", "space_group": "R3", "property": "Bader charges", "method": {"name": "r²SCAN+rVV10, with Bader's analysis of the density", "program": "our DFT code", "known_error": "In our tests on over 100 crystals, our DFT code's and VASP's mean charges of an element differed by 0.01 e in the median, and by about 0.3 e at most, in perchlorates, where our DFT code's match a calculation with all the electrons."}, "notes": ["A Bader charge is not an oxidation state: in a salt it's usually smaller, and in an alloy it also counts how the atoms share the space.", "Our own script averages the atoms' charges, and gives any maximum of the density on a bond between two like atoms of a non-metal or metalloid to those atoms.", "The values leave out spin–orbit coupling.", "The remaining notes are on the crystal's structure and ground state.", "Without spin–orbit coupling, the gap in r²SCAN+rVV10 of a compound of Pb, Bi or Po can be far wider than the real one, as it is in PbTe and Bi₂Te₃.", "With spin–orbit coupling a gap in r²SCAN+rVV10 is usually too narrow, so it needn't be nearer the real one than the gap without."], "values": {"mean_charges_e": {"Cs": 0.84, "Tl": 0.59, "Bi": 1.22, "I": -0.54}, "mean_basin_volumes_Å3": {"Cs": 41.8, "Tl": 33.7, "Bi": 24.8, "I": 54.4}}, "structure": {"cell": {"a": 8.591, "c": 22.922}, "sites": [["Cs", "3a", 0, 0, 0], ["Tl", "3a", 0, 0, 0.1853], ["Tl", "3a", 0, 0, 0.7112], ["Bi", "3a", 0, 0, 0.5207], ["I", "9b", 0.0407, 0.3737, 0.1093], ["I", "9b", 0.0804, 0.7243, 0.2703]], "relaxed_in": "r²SCAN+rVV10", "starting_structure": "a calculated one from the Alexandria database"}, "ground_state": {"method": "r²SCAN+rVV10", "program": "our DFT code", "energy_above_hull_meV_per_atom": 74, "magnetic_order": "none"}, "notes_on_the_results": {"notes": ["The basins leave out 6% of the cell, where the density is under 0.001 electrons per bohr³."]}, "run_times": {"this_property": ["Our DFT code, r²SCAN+rVV10 single point with Bader charges (10 atoms, 98 k-points): 1.9 min on 4 vCPUs (Intel Xeon)."]}}